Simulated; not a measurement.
{"formula": "NaAl(AsO4)F", "space_group": "C2/c", "property": "lattice thermal conductivity", "of": {"temperature_K": 600}, "method": {"name": "the phonons' Boltzmann equation with three-phonon, four-phonon and isotope scattering, and wave-like tunnelling between branches, on forces from r²SCAN", "program": "The DFT code, phono3py 4.13 and FourPhonon 1.3, with our own scripts for the force constants", "known_error": "In our test of r²SCAN near 300 K on 7 crystals with such strongly damped phonons, it was typically a factor of 1.4 from the measured value, and mostly too low."}, "notes": ["The conductivity is a mean over directions, for the perfect lattice as it is at 0 K, whether or not that survives to this temperature.", "The force constants were fitted to the forces in 86 randomly displaced supercells, with Born charges found by perturbation theory with r²SCAN.", "The strongest bonds set the cubic forces' share, which says little of a loosely held atom.", "The carriers' medians are weighted by the heat that each mode carries, and that of the free path needn't be the product of the other two. These medians follow whichever modes still carry the heat, so more scattering can raise them.", "Branches are counted from the lowest at each wavevector.", "The phonons' mesh has 490 wavevectors, and a listed mode's share of the heat is that of all its equivalent wavevectors together. The modes nearest Γ also stand for the longer waves that the mesh misses, so their shares, and those of the lowest frequencies, depend on the mesh. The four-phonon rates are sampled at random, so the lifetime and share of a mode that is scattered mostly that way can be far off.", "Tunnelling between branches is in the conductivity, and is left out of the shares of the heat and of the medians.", "An element's sites are numbered in the order in which the structure lists them.", "Wavevectors q are in the reciprocal axes of the conventional cell.", "The remaining notes are on the crystal's structure and ground state.", "The gap in r²SCAN is typically 20 to 30% too narrow, by our tests."], "caution": "Some of these results are doubtful; see the notes after them.", "values": {"conductivity_W_per_m_K": 3.2, "conductivity_by_axis_W_per_m_K": {"a": 3.3, "b": 3.3, "c": 2.7}, "principal_conductivities_W_per_m_K": [2.7, 3.3, 3.6], "isotopically_pure_conductivity_W_per_m_K": 3.2, "conductivity_in_100_nm_grains_W_per_m_K": 2.9, "conductivity_by_axis_within_one_100_nm_grain_W_per_m_K": {"a": 3.0, "b": 2.9, "c": 2.4}, "frequency_below_which_heat_is_carried_in_100_nm_grains_cm-1": {"50%": 96, "90%": 431}, "percent_of_heat_by_the_lowest_three_branches_in_100_nm_grains": 55, "lattice_thermal_diffusivity_mm2_per_s": 0.95, "isochoric_heat_capacity_MJ_per_m3_K": 3.39, "heat_carriers": {"median_free_path_nm": 8.6, "median_speed_km_per_s": 3.5, "median_lifetime_ps": 2.0, "percent_of_heat_capacity_that_carries_half_the_heat": 0.9}, "frequency_below_which_heat_is_carried_cm-1": {"50%": 81, "90%": 410}, "percent_of_heat_by_frequency_cm-1": {"0 to 50": 20, "50 to 100": 38, "100 to 150": 8, "150 to 200": 9, "200 to 250": 4, "250 to 300": 3, "300 to 350": 4, "350 to 400": 3, "400 to 450": 4, "450 to 500": 2, "over 500": 5}, "percent_of_heat_by_branch": {"1": 25, "2": 20, "3": 16, "4": 2, "5": 3, "6": 2, "7 to 48": 32}, "modes_that_carry_the_most_heat": [{"branch": 3, "at": "q = (0, 1/5, 0)", "equivalent_wavevectors": 2, "frequency_cm-1": 63, "speed_km_per_s": 7.9, "lifetime_ps": 5.8, "percent_of_heat": 2.9}, {"branch": 3, "at": "q = (0, 0, 1/7)", "equivalent_wavevectors": 2, "frequency_cm-1": 52, "speed_km_per_s": 6.6, "lifetime_ps": 8.6, "percent_of_heat": 2.6}, {"branch": 3, "at": "q = (0, 1/5, 1/7)", "equivalent_wavevectors": 4, "frequency_cm-1": 74, "speed_km_per_s": 6.7, "lifetime_ps": 4.3, "percent_of_heat": 2.5}, {"branch": 1, "at": "q = (0, 1/5, 0)", "equivalent_wavevectors": 2, "frequency_cm-1": 26, "speed_km_per_s": 3.3, "lifetime_ps": 27, "percent_of_heat": 2.4}, {"branch": 3, "at": "q = (1/7, 0, −1/7)", "equivalent_wavevectors": 2, "frequency_cm-1": 51, "speed_km_per_s": 6.1, "lifetime_ps": 7.3, "percent_of_heat": 2.0}, {"branch": 2, "at": "q = (1/7, 0, 0)", "equivalent_wavevectors": 2, "frequency_cm-1": 35, "speed_km_per_s": 4.3, "lifetime_ps": 13, "percent_of_heat": 1.7}, {"branch": 1, "at": "q = (1/7, 0, 0)", "equivalent_wavevectors": 2, "frequency_cm-1": 29, "speed_km_per_s": 3.5, "lifetime_ps": 18, "percent_of_heat": 1.6}, {"branch": 2, "at": "q = (0, 1/5, 0)", "equivalent_wavevectors": 2, "frequency_cm-1": 34, "speed_km_per_s": 4.1, "lifetime_ps": 12, "percent_of_heat": 1.6}], "heat_capacity_weighted_anharmonic_linewidth_percent_of_frequency": 4.8, "cubic_forces_at_classical_thermal_displacements_percent_of_harmonic": 21, "four_phonon_percent_of_heat_carrying_phonons_scattering": 20, "tunnelling_percent_of_conductivity": 27}, "structure": {"cell": {"a": 6.575, "b": 8.5, "c": 7.009, "beta": 115.5}, "sites": [["Na", "4e", 0, 0.3288, 0.25], ["Al", "4a", 0, 0, 0], ["As", "4e", 0, 0.6857, 0.25], ["O", "8f", 0.1025, 0.2028, 0.6115], ["O", "8f", 0.1994, 0.4361, 0.9157], ["F", "4e", 0, 0.066, 0.25]], "relaxed_in": "r²SCAN", "starting_structure": "a measured one from the Crystallography Open Database"}, "ground_state": {"method": "r²SCAN", "program": "dft", "energy_above_hull_meV_per_atom": 0, "magnetic_order": "none"}, "notes_on_the_results": {"notes": ["The direction of the lowest principal value lies 13° from c.", "The conductivity would be 23% higher without four-phonon scattering, and unchanged in the relaxation-time approximation.", "Our own correction for the longest sound waves, which phono3py's mesh samples poorly, gives 10% of the conductivity.", "The grains' walls are taken to scatter every phonon. The conductivity in grains includes 0.87 W/(m K) of tunnelling, which was calculated again with the walls' scattering added to the modes' widths. The values by axis within one grain include tunnelling.", "Tunnelling isn't calculated again for the mean values without four-phonon scattering and with one isotope of each element, but is held at 0.87 W/(m K).", "By the fitted force constants, the lowest optical mode at Γ is 98 cm⁻¹, with 48% of its kinetic energy on O (35% on O2 and 12% on O1), 29% on Na and 15% on As; and the lowest mode of the waves that double the cell, at q = (1/2, 1/2, 0), is 81 cm⁻¹, moving the atoms mostly along c, with 32% of its kinetic energy on Na, 25% on O (16% on O1), 23% on As and 12% on Al. A mode can be low because its atoms are heavy, so these shares needn't show which atom is held most loosely.", "At 600 K its phonons are strongly damped. Heat then also shifts their frequencies, which is left out, and can change the value by a third or more.", "A separate calculation of its harmonic spectrum, by frozen waves, found no imaginary mode at its own wavevectors."]}, "run_times": {"this_property": ["Drawing of randomly displaced supercells: 2 s on 4 vCPUs (AMD EPYC).", "r²SCAN single point, 70 runs: from 7 s (80 atoms, 4 k-points) to 17 s (80 atoms, 12 k-points) on 16 vCPUs, summing to 11 min.", "r²SCAN single point, 20 runs: from 13 s (64 atoms, 4 k-points) to 23 s (80 atoms, 3 k-points) on 4 vCPUs (AMD EPYC), summing to 5.9 min.", "r²SCAN DFPT permittivity and Born charges with their ground state (16 atoms, 63 k-points, further k-points of its own for the field's response): 13 s on 16 vCPUs (AMD EPYC).", "phono3py and FourPhonon, phonon Boltzmann transport with three-phonon scattering and randomly sampled four-phonon processes, after a fit of force constants to given forces (16 atoms, 490 three-phonon q-points): 6.4 min on 16 vCPUs (Intel Xeon).", "Together these used 5.1 vCPU-hours."]}}